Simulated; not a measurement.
{"formula": "C8H12Br2O4", "space_group": "P2_1/c", "property": "point defect", "of": {"defect": "H vacancy", "site": ["H", "4e", 0.3072, 0.0609, 0.4805]}, "method": {"name": "r²SCAN+rVV10 supercell at one k-point, searched from several starting structures in PBEsol, corrected for its size, and set against HSE06's band edges", "program": "VASP 6.6.1, with our DFT code for the band edges and the permittivity, and pydefect 0.10.1 for the correction"}, "notes": ["Charges from +3 to −1 were calculated, in a supercell of 104 atoms whose images lie 8.7 Å apart. There, at one mean-value k-point, away from Γ, VASP relaxed 13 defect structures with PBEsol, and then, with r²SCAN+rVV10, the best at each charge that the defect held. A relaxation stops, often at its first step in the second functional, once it is predicted to gain under 4 meV more in the first or 8 meV in the second, and that gain is counted. One that runs out of steps may have up to 50 meV left. The size correction (after Kumagai and Oba) uses a static permittivity of 2.8 to 3.4 by axis. Of the six sites that H has, only three were calculated.", "The remaining notes are on the crystal's structure and ground state.", "In a crystal of molecules, the gap in r²SCAN+rVV10 was typically 35 to 45% narrower than by G₀W₀ in our tests."], "caution": "Some of these results are doubtful; see the notes after them.", "structure": {"cell": {"a": 4.365, "b": 11.834, "c": 10.459, "beta": 90.84}, "sites": [["C", "4e", 0.0575, 0.0017, 0.3161], ["C", "4e", 0.0706, 0.0411, 0.4532], ["C", "4e", 0.2302, 0.0796, 0.2286], ["C", "4e", 0.2939, 0.1398, 0.0171], ["H", "4e", 0.0561, 0.6211, 0.0456], ["H", "4e", 0.1754, 0.0119, 0.7186], ["H", "4e", 0.1817, 0.124, 0.9256], ["H", "4e", 0.3072, 0.0609, 0.4805], ["H", "4e", 0.2836, 0.2291, 0.0417], ["H", "4e", 0.5322, 0.1122, 0.0167], ["O", "4e", 0.1243, 0.0745, 0.1089], ["O", "4e", 0.4451, 0.1373, 0.2637], ["Br", "4e", 0.2585, 0.6476, 0.7928]], "relaxed_in": "r²SCAN+rVV10", "starting_structure": "a measured one from the Crystallography Open Database"}, "values": {"host_band_gap_eV": 5.69, "stable_charges": [1, 0, -1], "transition_levels": [{"charges": "+1/0", "above_valence_band_eV": 1.32, "below_conduction_band_eV": 4.36}, {"charges": "0/-1", "above_valence_band_eV": 3.04, "below_conduction_band_eV": 2.65}], "formation_energy_with_fermi_level_at_valence_band_top_eV": {"+1": 0.2, "0": 1.53, "-1": 4.57}, "formation_energy_with_fermi_level_in_mid_gap_eV": 1.53, "growth_for_these_energies": {"chemical_potentials_from_elements_at_0_K_eV": {"H": -0.32}, "in_equilibrium_with": ["the phases into which the crystal would decompose, in its place", "elemental C", "solid CH₄ from the Materials Project", "solid (H₃O)Br from the Materials Project", "solid (H₃O)Br·2H₂O from the Materials Project"]}, "unpaired_electrons": {"+1": 0, "0": 1, "-1": 0}, "capture_of_a_carrier": {"charge_before": -1, "captures": "hole", "zero_phonon_line_eV": 3.04, "relaxation_energy_eV": 0.8, "mean_phonon_energy_meV": 45, "huang_rhys_factor": null, "classical_barrier_to_nonradiative_capture_eV": 1.57, "emission_peak_if_radiative_eV": 2.24, "emission_width_at_300_K_eV": 0.53}}, "ground_state": {"method": "r²SCAN+rVV10", "program": "our DFT code", "energy_above_hull_meV_per_atom": 206, "magnetic_order": "none"}, "notes_on_the_results": {"notes": ["Aligned by the mean electrostatic potential, HSE06's valence-band top lies 0.69 eV below r²SCAN+rVV10's, and its conduction-band bottom 0.52 eV above r²SCAN+rVV10's, whose gap is 4.48 eV with the supercell's settings. Unless it is said below, a deep level stays put while those edges move, so its depth changes by that edge's shift.", "At a charge of +1, one H atom nearby moves 2.3 Å, into the empty site (so that the vacancy is then on that atom's site), and then has 1 C at 1.09 Å, and one Br and one C have formed a bond of 2.18 Å. At a charge of 0, with one unpaired electron and 80% of the atoms' spin on one C and one Br, one H atom nearby moves 1.6 Å, into the empty site (so that the vacancy is then on that atom's site), and then has 1 C at 1.09 Å. At a charge of −1, one H atom nearby moves 1.7 Å, into the empty site (so that the vacancy is then on that atom's site), and then has 1 C at 1.09 Å.", "By these energies the crystal can't form from Br₂, H₂ and O₂ at 1000 K and 1 bar (−1.08 eV for Br, −0.71 eV for H and −1.10 eV for O), so, of the growths that its competing phases allow, the one that needs the least of those gases is taken, whether or not it is the best. These energies put the crystal 206 meV per atom above its competing phases of other formulas, so it is taken as level with them, which narrows the chemical potentials' range or fixes them.", "At a charge of −1 the defect can capture a hole from the valence-band top, which frees 3.04 eV. The atoms then move, by 7.2 amu^½ Å in mass-weighted distance, and give 0.80 eV to phonons, so the emission peaks at 2.24 eV. Of that relaxation, 0.10 eV is the correction for the cell's size, mostly for the ions' polarisation beyond it. The motion and its forces are only those within the cell. By the forces that set off that motion, the phonons' mean energy is 45 meV, and so the Huang–Rhys factor is 18. That makes the band 0.45 eV wide at half its height in the cold, and 0.53 eV at 300 K. The two states' parabolas cross 1.6 eV up, which is the classical barrier to capture without light. Any error in HSE06's gap passes into these energies. Stiff modes rule the phonons' mean energy, and far softer ones the atoms' motion, so that Huang–Rhys factor can't be trusted. The hole is taken from its band's edge, though by this method it first traps itself in this crystal, by 0.22 eV, which would lower the zero-phonon line by as much. In our tests in GaN, this method's emission peaks were 0.15 to 0.9 eV too low.", "It didn't settle on every site, so a lower one may have been missed.", "With the Fermi level less than 1.11 eV below the conduction-band bottom its energy is below zero, so it would form until it had pushed the Fermi level back. No growth is in equilibrium with so unstable a crystal. Its own atoms' chemical potentials are on average 0.21 eV higher than those that are used, and one element's may be many times that, which would shift the formation energies, but not the levels.", "At a charge of +1, 0 and −1 the vacancy has moved from the site that is named to a neighbouring one, which may be of another kind. Only the nearest neighbours are listed, so longer bonds may be left out. HSE06 often makes so wide a gap too narrow, by a few tenths of an eV or, in the widest, by over 2 eV, so levels may lie further from one edge or both than is given, and one just inside the true gap may be missed. The edges' error also passes into the formation energies of charged states, and of those with a shallow or localised carrier.", "The remaining notes are on the crystal's structure and ground state.", "Its volume ends 7% smaller than in the measured structure from which it began. The calculation leaves out thermal and zero-point expansion."], "on_the_method": {"known_error": "This sort of defect wasn't checked systematically, but donors' levels deeper than 0.1 eV were 0.4 eV from measured ones on average, and anion vacancies' 0.6 eV; formation energies were 0.5 eV off for Schottky and Frenkel pairs, nearly all in halides, and a like calculation of neutral oxygen vacancies was 0.8 eV off."}}, "run_times": {"this_property": ["Our DFT code, r²SCAN single point, 2 runs (52 atoms): 7 s (20 k-points) and 10 s (84 k-points) on 16 vCPUs (AMD EPYC).", "Our DFT code, r²SCAN single point with band energies, 4 runs (52 atoms): from 6 s (20 k-points, bands at 10 k-points) to 22 s (20 k-points, bands at 58 k-points) on 16 vCPUs (AMD EPYC), summing to 52 s.", "Our DFT code, HSE06 single point with band energies (52 atoms, 12 k-points, bands at 2 k-points): 2.1 min on 16 vCPUs (AMD EPYC).", "Our DFT code, r²SCAN DFPT Γ-point phonons, permittivity and Born charges with their ground state (52 atoms, 20 k-points): 21 min on 16 vCPUs (Intel Xeon).", "pydefect, finite-size charge corrections, 13 runs: 2 to 3 s each on 4 vCPUs, summing to 33 s.", "Its runs, timed or not, include those on the perfect crystal, and any on an element, but not those behind its hull of competing phases."]}}